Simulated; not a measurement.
{"formula": "BaSr4Au2O8", "space_group": "I4/mmm", "property": "doping limits", "method": {"name": "r²SCAN supercells of the charged native defects, at one k-point, corrected for their size, and set against HSE06's band edges", "program": "VASP 6.6.1, with our DFT code for the band edges and the permittivity, and pydefect 0.10.1 for the correction", "known_error": "Where two crystals' limits differed by 0.75 eV or more, the one with the lower value had reached the higher measured carrier density in 26 of 26 p-type pairs, mostly against three oxides, and 36 of 47 n-type ones, and in wide gaps the limits can be too hopeful by 0.7 eV or more."}, "notes": ["The limits are from vacancies of Ba, Sr, Au and O; interstitial Ba, Sr, Au and O; the antisites O on Ba, O on Sr, O on Au, Ba on O, Sr on O, Au on O, Au on Ba, Au on Sr, Ba on Au and Sr on Au. Net charges are in brackets, with any spin. With its electrons paired, each is taken at its usual charges, or, if it has none, at growing charges of both signs, up to one that is too great for it, and beyond 4 only as far as its ions' full charges lead. Unpaired electrons are tried where one of those states has a level for them. A listed state needn't be the defect's stable one anywhere in the gap, and at a high charge may include carriers that the host traps beside it. The supercell has 60 atoms, and its images lie 10.7 Å apart. There, at one mean-value k-point, away from Γ, VASP relaxed 85 defect structures with PBEsol, and then, with r²SCAN, each defect's best at each charge that it held. A relaxation stops, often at its first step in the second functional, once it is predicted to gain under 4 meV more in the first or 8 meV in the second, and that gain is counted. One that runs out of steps may have up to 50 meV left. The size correction (after Kumagai and Oba) uses a static permittivity of 12.4 to 13.4 by axis.", "A limit is the Fermi level at which the first of these native defects costs nothing, and says nothing of whether a dopant dissolves or is shallow.", "The remaining notes are on the crystal's structure and ground state.", "In our tests on compounds of Rh, Ir, Pd, Pt or Au with oxygen or a halogen, the gap in r²SCAN was typically 30 to 50% narrower than HSE06's, which may itself be too wide."], "values": {"host_band_gap_eV": 3.02, "p_type_limit_above_valence_band_eV": 0.29, "n_type_limit_below_conduction_band_eV": 0.94, "growth_for_these_limits": "the best for each doping"}, "structure": {"cell": {"a": 8.434, "c": 6.584}, "sites": [["Ba", "2a", 0, 0, 0], ["Sr", "8h", 0.2784, 0.2784, 0], ["Au", "4d", 0, 0.5, 0.25], ["O", "16n", 0, 0.2603, 0.2432]], "relaxed_in": "r²SCAN", "starting_structure": "a calculated one, made by putting other elements into a structure from the Materials Project or the Crystallography Open Database and relaxing it with the learned potential PET-OMat"}, "ground_state": {"method": "r²SCAN", "program": "our DFT code", "energy_above_hull_meV_per_atom": 0, "magnetic_order": "none"}, "notes_on_the_results": {"notes": ["Aligned by the mean electrostatic potential, HSE06's valence-band top lies 0.87 eV below r²SCAN's, and its conduction-band bottom 0.40 eV above r²SCAN's, whose gap is 1.74 eV with the supercell's settings. These values leave out spin–orbit coupling, which narrows the ground state's gap by 0.04 eV. In compounds of Au, HSE06's gap may err either way, and the limits with it, which we haven't checked. The chemical potentials are bounded by the crystal's competing phases, calculated in our DFT code with r²SCAN at 0 K, and by O₂ at 1000 K and 1 bar, with free energies from CODATA and the NIST-JANAF tables. Any lower form of its own formula is ignored.", "p-type limit: 0.29 eV, counted from the valence-band top into the gap. With the Fermi level there, Au on Sr (+) costs nothing. By HSE06's edges that is too near the edge to tell whether p-type doping is hindered. This is in the growth that favours p-type doping most, with chemical potentials, counted from the elements at 0 K, of −4.64 eV for Ba, −4.85 eV for Sr, −0.01 eV for Au and −1.10 eV for O, in equilibrium with O₂ gas at 1000 K and 1 bar, solid SrO from the Materials Project and solid Ba₂AuO₃ (structure by analogy). The limit depends on how stable solid Ba₂AuO₃ really is, for which only a predicted structure was used.", "In that growth, with the Fermi level at the valence-band top, the formation energies, in the order in which the donors would pin it, are −0.29 eV for Au on Sr (+), 0.01 eV for the O vacancy (2+), 0.26 eV for interstitial Sr (2+), 1.16 eV for Sr on O (4+), 1.06 eV for interstitial Au (3+), 0.37 eV for the O vacancy (+, spin 1/2), 1.20 eV for Sr on O (3+, spin 1/2), 1.88 eV for Ba on O (4+), 0.94 eV for interstitial Ba (2+), 1.79 eV for Ba on O (3+, spin 1/2), 1.39 eV for interstitial Au (2+, spin 1/2), 2.13 eV for Sr on O (2+), 1.43 eV for Au on Ba (+), 2.10 eV for interstitial Au (+) and 2.26 eV for Au on O (+). Where a defect costs more at a greater charge, by these energies it never takes that charge with the Fermi level in the gap. For Ba on O (2+) there is only a rough estimate from PBEsol, by which it would pin the Fermi level later. Au on Sr (+) has 4 O at 2.05 Å, where Sr had 8 O at 2.54 to 2.85 Å (of which 4 O are now 3.58 Å away), and lies 0.9 Å off the site.", "n-type limit: 0.94 eV, counted from the conduction-band bottom into the gap. With the Fermi level there, the Ba vacancy (2−) costs nothing. This is in the growth that favours n-type doping most, with chemical potentials, counted from the elements at 0 K, of −4.64 eV for Ba, −4.85 eV for Sr, 0.00 eV for Au and −1.10 eV for O, in equilibrium with elemental Au, solid SrO from the Materials Project and solid Ba₂AuO₃ (structure by analogy). The limit depends on how stable solid Ba₂AuO₃ really is, for which only a predicted structure was used.", "In that growth, with the Fermi level at the conduction-band bottom, the formation energies, in the order in which the acceptors would pin it, are −1.89 eV for the Ba vacancy (2−), −1.59 eV for interstitial O (2−), −1.28 eV for the Sr vacancy (2−), −0.28 eV for interstitial O (−, spin 1/2), −0.38 eV for O on Ba (3−, spin 1/2), −0.21 eV for O on Ba (4−), 0.48 eV for the Au vacancy (3−), 0.83 eV for O on Sr (4−), 0.64 eV for O on Sr (3−, spin 1/2), 0.52 eV for Au on Sr (2−, spin 1/2), 0.27 eV for Au on Sr (−), 0.62 eV for Au on Ba (2−, spin 1/2), 1.02 eV for O on Au (3−), 3.91 eV for O on Au (6−, spin 1/2), 3.33 eV for O on Au (5−), 2.75 eV for O on Au (4−, spin 1/2), 1.42 eV for the Au vacancy (2−, spin 1/2), 1.48 eV for O on Sr (2−), 0.97 eV for Au on Ba (−), 2.06 eV for O on Au (2−, spin 1/2), 2.22 eV for O on Ba (2−), 1.47 eV for Sr on Au (−), 2.74 eV for Ba on Au (−), 3.01 eV for O on Sr (−, spin 1/2), 3.30 eV for O on Au (−), 4.05 eV for Au on O (−), 8.86 eV for Ba on O (2−) and 8.89 eV for Ba on O (−, spin 1/2). Where a defect costs more at a greater charge, by these energies it never takes that charge with the Fermi level in the gap. Around the Ba vacancy (2−), its 8 nearest O (at first 2.72 Å away) move about 0.05 Å outwards.", "Interstitial Sr (3+), O on Ba (2+), O on Ba (+), O on Sr (2+), O on Sr (+), O on Au (+), Sr on O (5+), Au on O (3+), Au on O (2+) and the Sr vacancy (−) are left out, since each doesn't hold that charge here, and takes electrons from the valence band or from distant atoms. Ba on O (4−), Sr on O (2−) and Au on O (3−) are left out, since each doesn't hold that charge here, and gives electrons to the conduction band or to distant atoms. Whether a defect holds a charge was tested only in PBEsol or r²SCAN, so a state that is left out might be held with the Fermi level between r²SCAN's band edge and HSE06's. The p-type limit lies beyond r²SCAN's own band edge, so such a state could pin the Fermi level sooner. One of the runs for O on Sr (4−) gave no usable energy, so a cheaper form may have been missed."]}, "run_times": {"this_property": ["Our DFT code, r²SCAN single point (15 atoms, 45 k-points): 9 s on 4 vCPUs (Intel Xeon).", "Our DFT code, HSE06 single point with band energies (15 atoms, 45 k-points, bands at 1 k-point): 44 s on 16 vCPUs (AMD EPYC).", "Our DFT code, r²SCAN single point with band energies (15 atoms, 5×5×5 k-mesh, bands at 4 k-points): 12 s on 4 vCPUs (Intel Xeon).", "Our DFT code, r²SCAN DFPT Γ-point phonons, permittivity and Born charges with their ground state (15 atoms, 4×4×4 k-mesh, further k-points of its own for the field's response): 43 s on 16 vCPUs (AMD EPYC).", "pydefect, finite-size charge corrections, 127 runs: 1 to 3 s each on 4 vCPUs (AMD EPYC), summing to 5.3 min.", "Its runs, timed or not, include those on the perfect crystal, and any on an element, but not those behind its hull of competing phases."]}}